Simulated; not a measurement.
{"what": "The least recoil energy that knocks AlF₂ off a surface, as in sputtering and in the ion step of plasma atomic layer etching", "surface": "fluorinated α-Al₂O₃(0001), with 5.1 terminal F and 5.1 bridging F per nm²", "kick": "It's given to the group AlF₂, led by its Al, with ligands that it shared with its neighbours, along the outward normal. All its atoms get the same velocity, whereas a real collision usually hits one. Of a recoil of the Al alone, only 42% would be the motion of the group as a whole, so its threshold could be quite different.", "series": "Other records change the material, its ending, the modifier, its coverage, the kicked atoms or the angle.", "method": "Born–Oppenheimer molecular dynamics in plane-wave PAW DFT, with r²SCAN in VASP, a cutoff of 400 eV and no dipole correction. It has Γ alone, Gaussian smearing of 0.08 eV, whose free energy it follows, and the PAW files Al, F and O.", "search": "The kicked atoms are given one common velocity, and the rest start still, at 0 K. Velocity Verlet moves them on VASP's forces, with no thermostat and a time step that keeps each move under about 0.1 Å. As bonds stretch, the electrons are solved again from spin-polarised starts, and a lower state is taken. A trial near the threshold then goes back to about where that state became the lower. The energy that it still gains is added to the outward motion of the kicked atoms and their ligands. A trial ends once the leading atom has turned back, or has come clear, with whatever it carries, by 2.5 Å more than the covalent radii's sum and at least 4 Å, or by 0.8 Å less once it's over the whole slab and pulled by under 0.2 eV/Å. One that does neither in 1.6 ps or 700 steps, or that nears the slab's next image, counts as not leaving. One that is clear counts as leaving if it has energy to spare. That is its kinetic energy along the normal, less the binding that remains and the numerical drift of the total energy, of which a hot molecule, or one with atoms that weren't kicked, is charged only its rise's share. The binding comes from the slab and the fragment calculated apart, each neutral and as it stands. Kicks are tried until one that takes it off and one that doesn't lie within 6%. That assumes that a stronger kick never does less, which can fail where the atom runs into others or can take them with it. Where that seemed likely, a weaker kick was tried too.", "limits": "This is one site and one direction, and counts only the first flight. What leaves is taken to be neutral, and the electrons stay in their lowest state that was found. Their total spin is free to change, which a real flight may be too quick for, and would then cost more. There are no vibrations, which would spread the threshold, and no spin–orbit coupling, which would lower it for a heavy open-shell atom. It isn't the ion energy at which sputtering begins, since an ion passes on only part of its energy, and that has to be turned outwards.", "check_against_measurements": "Three thresholds in r²SCAN were checked against electron-beam damage. A threshold's largest part is the energy to free an atom, which was checked by 24 elements' cohesive energies, without zero-point or spin–orbit terms. In r²SCAN those are a mean of 0.36 eV (6%) off, and the differences between elements 0.51 eV (25%), of which 94% have the right sign. The three thresholds meet the marks that were set beforehand, and those differences miss theirs, of 20%. Neither check has a surface of this sort, so it's unchecked.", "slab": "Al₅₆F₂₈O₇₀, over 137 Å². The slab was cut from the bulk crystal, with 4 Al–O₃–Al layers, of which the lowest is held. Some of the top layer's O were each exchanged for two F, at places that were sought with the learned potential PET-MAD and ranked in r²SCAN+rVV10. Its back has the same ending, which is held too. Its lattice is r²SCAN+rVV10's, from our DFT code. Its free atoms were relaxed in r²SCAN in VASP, to a largest force of 0.04 eV/Å.", "threshold_in_r²SCAN": {"eV": 14.5, "between_eV": [14.05, 14.82], "found": "where the spare energy vanishes, by interpolation", "the_Al_leaves_just_above_it_as": "AlF₂", "ratio_to_the_frozen_removal_energy": 1.32}, "the_kicked_atoms": {"about": "In r²SCAN, before the kick. Bonds are judged by distance, up to 1.25 times the covalent radii's sum, but none is counted between a compound's cations, and only one for an H on a non-metal. Bader's charges scatter by about 0.1 e between like atoms.", "kicked_mass_Da": 65.0, "depth_of_the_Al_under_the_highest_atom_Å": 1.61, "bonds_to_the_rest_Å": {"Al–O": [1.75, 1.75], "F–Al": [1.89, 2.09]}, "bonds_within_the_group_Å": {"Al–F": [1.63, 1.87]}, "Bader_charges_e": {"the_kicked_Al": 2.5, "the_whole_group": 0.75, "mean_of_the_atoms_that_hold_it": {"Al": 2.51, "O": -1.63}}, "the_slab's_gap_on_these_k_points_eV": 6.56}, "frozen_removal_energy": {"about": "The energy to take the kicked atoms far away with every atom frozen, theirs and the slab's, as single points on the r²SCAN structure. The slab and the free atoms are each neutral, and each the lowest that a few starting spins led to. The other methods start from r²SCAN's electronic states, and only rVV10 has long-range dispersion. Nothing relaxes, so it's more than a desorption energy.", "eV": {"r²SCAN": 10.96, "r²SCAN+rVV10": 11.26, "PBEsol": 10.41, "RPBE": 9.08, "HSE06": 10.82}, "the_methods": "agree that it costs energy", "spread_eV": 2.17, "spread_%_of_r²SCAN's": 19.8, "moments_in_r²SCAN_μB": {"free AlF₂": 1, "the slab that is left": 1.0}}, "trials_in_r²SCAN": [{"kick_eV": 14.05, "outcome": "AlF₂ comes clear, but would fall back", "after_fs": 127, "steps_calculated": 60, "highest_rise_of_the_group's_centre_Å": 3.9, "kinetic_energy_along_the_normal_eV": 1.02, "binding_that_remains_eV": 1.27, "spare_eV": -0.32, "gained_by_changes_of_spin_state_eV": 0.03, "drift_of_the_total_energy_%_of_the_kick": 0.7}, {"kick_eV": 14.82, "outcome": "AlF₂ leaves", "after_fs": 112, "steps_calculated": 58, "highest_rise_of_the_group's_centre_Å": 3.97, "kinetic_energy_along_the_normal_eV": 1.71, "binding_that_remains_eV": 1.4, "spare_eV": 0.23, "gained_by_changes_of_spin_state_eV": 0.03, "drift_of_the_total_energy_%_of_the_kick": 0.7}, {"kick_eV": 15.64, "outcome": "AlF₂ leaves", "after_fs": 95, "steps_calculated": 64, "highest_rise_of_the_group's_centre_Å": 3.86, "kinetic_energy_along_the_normal_eV": 2.7, "binding_that_remains_eV": 1.4, "spare_eV": 1.26, "gained_by_changes_of_spin_state_eV": 0.02, "drift_of_the_total_energy_%_of_the_kick": 0.3}], "the_slowest_flight_that_left": {"about": "In r²SCAN, after the kick of 14.82 eV. The rise, the kinetic energy and the pull are along the normal, for the centre of mass of the kicked atoms with any ligands that hung on them, less any that have broken away. Their moment is that within the PAW spheres, which hold only part of it.", "columns": ["fs", "rise_Å", "kinetic_energy_eV", "the_cell's_potential_energy_eV", "pull_back_eV_per_Å", "moment_μB"], "rows": [[8.11, 0.53, 12.91, 1.82, 6.07, 0.0], [16.72, 1.02, 9.63, 4.63, 6.57, 0.0], [27.32, 1.54, 6.58, 7.05, 5.11, 0.0], [40.53, 2.06, 4.36, 8.63, 3.35, 0.0], [54.21, 2.52, 3.15, 9.68, 2.17, 0.0], [72.61, 3.03, 2.28, 10.73, 1.31, 0.0], [91.7, 3.5, 1.85, 10.73, 0.49, 0.0]], "hardest_pull_eV_per_Å": 6.79, "at_a_rise_of_Å": 0.78, "as_AlF₂_comes_clear": {"angle_from_the_normal_deg": 21, "kinetic_energy_of_its_sideways_motion_eV": 0.26, "kinetic_energy_of_its_rotation_and_vibration_eV": 1.02, "kinetic_energy_of_the_slab_eV": 1.0, "largest_move_of_an_atom_of_the_slab_Å": 0.47}}, "tests_of_the_method": {"The frozen removal energy in r²SCAN on a shifted 2×2 mesh": {"eV": 10.96, "difference_eV": 0.0, "difference_%": 0.0}}, "structure": {"about": "In Å, with atoms counted from 0.", "cell": [[12.576, 0.0, 0.0], [-6.288, 10.891, 0.0], [0.0, 0.0, 25.1]], "symbols": ["F", "F", "F", "F", "F", "F", "F", "Al", "Al", "Al", "Al", "Al", "Al", "Al", "F", "F", "F", "F", "F", "F", "F", "O", "O", "O", "O", "O", "O", "O", "O", "O", "O", "O", "O", "O", "O", "Al", "Al", "Al", "Al", "Al", "Al", "Al", "Al", "Al", "Al", "Al", "Al", "Al", "Al", "O", "O", "O", "O", "O", "O", "O", "O", "O", "O", "O", "O", "O", "O", "O", "O", "O", "O", "O", "O", "O", "Al", "Al", "Al", "Al", "Al", "Al", "Al", "Al", "Al", "Al", "Al", "Al", "Al", "Al", "O", "O", "O", "O", "O", "O", "O", "O", "O", "O", "O", "O", "O", "O", "O", "O", "O", "O", "O", "O", "O", "Al", "Al", "Al", "Al", "Al", "Al", "Al", "Al", "Al", "Al", "Al", "Al", "Al", "Al", "O", "O", "O", "O", "O", "O", "O", "O", "O", "O", "O", "O", "O", "O", "F", "F", "F", "F", "F", "F", "F", "Al", "Al", "Al", "Al", "Al", "Al", "Al", "F", "F", "F", "F", "F", "F", "F"], "positions": [[6.331, 10.783, 2.0], [-0.848, 4.56, 2.0], [2.74, 7.672, 2.0], [-1.755, 9.225, 2.0], [3.639, 3.002, 2.001], [7.23, 6.113, 2.001], [8.126, 1.446, 2.001], [-1.766, 9.503, 3.603], [0.031, 0.167, 3.603], [3.624, 3.28, 3.603], [-0.867, 4.836, 3.604], [7.217, 6.391, 3.604], [2.726, 7.947, 3.604], [8.114, 1.724, 3.604], [6.639, 9.364, 4.318], [3.046, 6.253, 4.318], [-1.444, 7.808, 4.318], [-0.547, 3.14, 4.318], [7.538, 4.697, 4.318], [3.944, 1.584, 4.319], [8.436, 0.03, 4.319], [9.409, 2.628, 4.357], [1.325, 1.072, 4.357], [-0.472, 10.407, 4.357], [0.427, 5.74, 4.357], [-4.065, 7.296, 4.357], [4.918, 4.184, 4.357], [4.02, 8.852, 4.357], [-3.267, 9.957, 4.384], [-2.368, 5.29, 4.385], [11.106, 0.622, 4.385], [1.225, 8.402, 4.385], [2.123, 3.734, 4.385], [5.716, 6.846, 4.385], [6.614, 2.178, 4.385], [9.102, 4.145, 5.221], [1.017, 2.589, 5.221], [5.508, 1.033, 5.221], [0.118, 7.257, 5.221], [3.712, 10.369, 5.221], [-4.372, 8.813, 5.221], [4.61, 5.701, 5.221], [2.662, 0.47, 5.54], [10.747, 2.026, 5.539], [-2.727, 6.694, 5.54], [5.357, 8.249, 5.54], [1.764, 5.138, 5.539], [0.866, 9.805, 5.541], [6.255, 3.582, 5.54], [9.609, 0.9, 6.466], [-4.763, 10.234, 6.466], [4.22, 7.123, 6.466], [5.118, 2.456, 6.466], [8.711, 5.567, 6.466], [0.627, 4.011, 6.466], [-0.272, 8.679, 6.466], [6.984, 7.889, 6.467], [7.882, 3.222, 6.467], [4.289, 0.11, 6.467], [-0.202, 1.666, 6.466], [-1.101, 6.333, 6.467], [2.493, 9.445, 6.467], [3.391, 4.778, 6.467], [5.916, 5.194, 6.486], [10.407, 3.638, 6.486], [2.323, 2.082, 6.487], [5.017, 9.861, 6.487], [1.424, 6.75, 6.487], [6.814, 0.526, 6.487], [-3.067, 8.305, 6.486], [3.607, 3.122, 7.298], [0.015, 0.01, 7.298], [2.71, 7.789, 7.299], [7.201, 6.233, 7.298], [-1.782, 9.345, 7.298], [-0.884, 4.677, 7.298], [8.099, 1.566, 7.298], [8.969, 4.142, 7.817], [-4.505, 8.81, 7.818], [0.884, 2.587, 7.818], [4.477, 5.698, 7.818], [5.376, 1.031, 7.818], [-0.014, 7.254, 7.818], [3.579, 10.366, 7.818], [5.763, 6.738, 8.629], [-2.322, 5.182, 8.629], [11.152, 0.515, 8.629], [6.661, 2.071, 8.629], [1.271, 8.294, 8.629], [2.17, 3.627, 8.629], [-3.22, 9.85, 8.629], [6.559, 9.475, 8.652], [3.864, 1.696, 8.652], [7.458, 4.807, 8.651], [-0.627, 3.251, 8.652], [-1.525, 7.919, 8.652], [2.966, 6.363, 8.652], [8.356, 0.14, 8.652], [4.695, 4.041, 8.65], [1.102, 0.93, 8.65], [9.186, 2.486, 8.65], [-0.695, 10.265, 8.65], [3.797, 8.709, 8.65], [0.204, 5.597, 8.65], [8.288, 7.153, 8.649], [10.812, 2.126, 9.583], [-2.662, 6.794, 9.582], [2.728, 0.57, 9.583], [5.422, 8.349, 9.583], [0.931, 9.905, 9.583], [6.321, 3.682, 9.583], [1.829, 5.238, 9.583], [12.459, 0.006, 9.889], [2.577, 7.785, 9.89], [7.069, 6.229, 9.89], [-1.914, 9.341, 9.89], [-1.016, 4.673, 9.89], [3.476, 3.118, 9.889], [7.967, 1.562, 9.89], [5.059, 9.758, 10.734], [10.449, 3.535, 10.734], [2.365, 1.979, 10.734], [-3.025, 8.202, 10.734], [5.958, 5.091, 10.734], [6.856, 0.423, 10.734], [1.466, 6.647, 10.734], [-0.42, 1.524, 10.76], [6.766, 7.747, 10.76], [2.274, 9.303, 10.76], [-2.217, 10.859, 10.76], [-1.319, 6.192, 10.76], [3.173, 4.636, 10.759], [7.664, 3.08, 10.76], [8.635, 5.678, 10.8], [0.551, 4.122, 10.801], [9.534, 1.01, 10.8], [5.042, 2.566, 10.801], [-0.348, 8.789, 10.8], [-4.839, 10.345, 10.801], [4.144, 7.234, 10.8], [8.952, 3.986, 11.523], [-4.522, 8.653, 11.524], [3.562, 10.209, 11.523], [5.359, 0.874, 11.523], [0.867, 2.43, 11.524], [-0.031, 7.097, 11.523], [4.46, 5.542, 11.523], [8.935, 4.261, 13.13], [3.546, 10.483, 13.13], [0.851, 2.705, 13.13], [-0.047, 7.372, 13.13], [-4.54, 8.926, 13.131], [5.342, 1.148, 13.13], [4.444, 5.817, 13.13]], "held_atoms": [0, 1, 2, 3, 4, 5, 6, 7, 8, 9, 10, 11, 12, 13, 14, 15, 16, 17, 18, 19, 20, 21, 22, 23, 24, 25, 26, 27, 28, 29, 30, 31, 32, 33, 34, 35, 36, 37, 38, 39, 40, 41], "kicked_atoms": [140, 147, 133], "direction_of_the_kick": [0, 0, 1], "moves_of_over_0.2_Å_by_the_end_of_the_trial_at_14.82_eV": {"Al 77": [-0.04, -0.03, 0.21], "O 93": [0.01, -0.02, 0.21], "Al 105": [0.08, -0.01, 0.23], "Al 110": [-0.04, -0.03, 0.23], "Al 118": [0.0, 0.02, 0.25], "O 120": [0.23, -0.14, 0.22], "O 126": [0.1, -0.13, 0.13], "O 132": [-0.37, -0.14, 0.25], "F 133": [-0.35, -0.1, 4.93], "F 136": [-0.2, 0.04, 0.16], "Al 140": [-0.21, -0.06, 4.25], "F 147": [0.32, -1.94, 2.63]}}, "run_times": ["r²SCAN relaxation in VASP (154 atoms): 549 s on 32 vCPUs (AMD EPYC).", "single point in VASP (r²SCAN), 7 runs (151 to 154 atoms): 109 to 1,379 s each on 32 vCPUs (AMD EPYC, Intel Xeon).", "single points of a free atom or molecule in VASP, in several spin states (r²SCAN), 4 runs (3 atoms): 52 to 89 s each on 16 vCPUs (AMD EPYC, Intel Xeon).", "a leg of a r²SCAN trajectory in VASP, 7 runs (154 atoms): 3,386 to 5,834 s each on 32 vCPUs (AMD EPYC, Intel Xeon).", "single points in VASP (r²SCAN, r²SCAN+rVV10, PBEsol, RPBE), 2 runs (151 to 154 atoms): 212 to 428 s each on 32 vCPUs (AMD EPYC).", "single points of a free atom or molecule in VASP, in several spin states (r²SCAN, r²SCAN+rVV10, PBEsol, RPBE) (3 atoms): 75 s on 16 vCPUs (Intel Xeon).", "r²SCAN single point in VASP, with Bader's charges by critic2 (154 atoms): 154 s on 32 vCPUs (AMD EPYC).", "single points in VASP (r²SCAN, HSE06), 2 runs (151 to 154 atoms): 1,091 to 1,810 s each on 32 vCPUs (AMD EPYC, Intel Xeon).", "single points of a free atom or molecule in VASP, in several spin states (r²SCAN, HSE06) (3 atoms): 62 s on 16 vCPUs (AMD EPYC)."]}